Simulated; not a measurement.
{"formula": "As2S3", "space_group": "C2/m", "property": "band gap", "method": {"name": "HSE06, without phonons or spin–orbit coupling, but for the values that name the coupling", "program": "dft", "known_error": "In our tests on 150 semiconductors to which it gave 1 to 4 eV, HSE06 missed the measured gap by 0.3 eV on average, and was up to about 1 eV too narrow in ionic ones."}, "notes": ["HSE06's band edges were sought on its k-mesh, at points where the ground state's bands lie at or near their edges, and where its own levels pointed to a narrower gap. So a place that symmetry doesn't fix is usually taken from those bands, and is only rough.", "Coordinates of k are in the reciprocal axes of the conventional cell."], "caution": "The crystal's structure or ground state is in some doubt; see the notes after the results.", "structure": {"cell": {"a": 13.394, "b": 3.557, "c": 9.2, "beta": 95.42}, "sites": [["As", "4i", 0.1124, 0, 0.4292], ["As", "4i", 0.2965, 0, 0.8665], ["S", "4i", 0.139, 0, 0.9547], ["S", "4i", 0.2621, 0, 0.3308], ["S", "4i", 0.468, 0, 0.7059]], "relaxed_in": "r²SCAN+rVV10", "starting_structure": "a calculated one from the Open Quantum Materials Database"}, "values": {"band_gap_eV": 1.43, "gap_type": "indirect", "valence_top_at": "near k = (0, 0.22, 0.5)", "conduction_bottom_at": "near k = (0.12, 0, 0.37)", "least_direct_gap_eV": 1.56, "least_direct_gap_at": "near k = (0.14, 0, 0.3)", "band_gap_with_spin_orbit_eV": 1.43}, "measured": ["Measured on As2S3 (orpiment, P21/c): band gap 2.6 eV (approximate).", "Measured on As2S3 (monoclinic alpha (orpiment), P21/c): band gap 2.7 eV (optical absorption).", "Measured on As2S3 (amorphous): optical gap 2.35 eV.", "Measured on As2S3 (phase not stated): smallest direct gap 2.9 eV (single crystal, optical absorption and reflectivity).", "Measured on As2S3 (phase not stated): smallest direct gap 2.8 eV (single crystal, absorption)."], "ground_state": {"method": "r²SCAN+rVV10", "program": "dft", "energy_above_hull_meV_per_atom": 61, "band_gap_eV": 0.96, "magnetic_order": "none"}, "notes_on_the_results": {"notes": ["Spin–orbit coupling doesn't change the gap in r²SCAN on this structure, and so is taken not to change HSE06's.", "The remaining notes are on the crystal's structure and ground state.", "The crystal lies 61 meV per atom above another structure of this formula, a measured one (COD 9008211) in space group P2_1/c, whose strongest bonds, judged by their lengths, form layers."]}, "run_times": {"this_property": ["HSE06 single point with band energies (10 atoms, 80 k-points, bands at 7 k-points): 33 s on 16 vCPUs (AMD EPYC).", "r²SCAN single point, 2 runs (10 atoms): 12 s (60 k-points) and 24 s (180 k-points) on 4 vCPUs (AMD EPYC).", "r²SCAN single point with band energies (10 atoms, 60 k-points, bands at 89 k-points): 7 s on 16 vCPUs (AMD EPYC).", "r²SCAN single point with band energies, 2 runs (10 atoms, 60 k-points): 11 s (bands at 48 k-points) and 14 s (bands at 73 k-points) on 4 vCPUs (AMD EPYC).", "r²SCAN+SOC single point with band energies (10 atoms, 60 k-points, with a search for the band edges over many further k-points): 12 s on 16 vCPUs (AMD EPYC).", "Together these used 18 vCPU-minutes.", "Of these, the runs added for a study of the band edges with spin–orbit coupling (methods run: r²SCAN, r²SCAN+SOC) used 9.1 vCPU-minutes.", "A calculation may also rest on runs that weren't added for it."]}}